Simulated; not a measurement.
{"formula": "Y2Ge2O7", "space_group": "Fd-3m", "property": "point defect", "of": {"defect": "Mg on Y's site"}, "method": {"name": "r²SCAN supercell at one k-point, searched from several starting structures in PBEsol, corrected for its size, and set against HSE06's band edges", "program": "VASP 6.6.1, with our DFT code for the band edges and the permittivity, and pydefect 0.10.1 for the correction", "known_error": "Twenty-four acceptors' levels were 0.26 eV from measured ones on average, and mostly too deep, and localised holes were up to 0.8 eV too deep; formation energies were 0.5 eV off for Schottky and Frenkel pairs, nearly all in halides, and a like calculation of neutral oxygen vacancies was 0.8 eV off."}, "notes": ["Charges from +1 to −1 were calculated, in a supercell of 88 atoms whose images lie 9.9 Å apart. There, at one mean-value k-point, away from Γ, VASP relaxed eleven defect structures with PBEsol, and then, with r²SCAN, the best at each charge that the defect held. A relaxation stops, often at its first step in the second functional, once it is predicted to gain under 4 meV more in the first or 8 meV in the second, and that gain is counted. One that runs out of steps may have up to 50 meV left. The size correction (after Kumagai and Oba) uses a static permittivity of 16.7.", "The remaining notes are on the crystal's structure and ground state.", "The gap in r²SCAN is typically 20 to 30% too narrow, by our tests."], "caution": "Some of these results are doubtful; see the notes after them.", "structure": {"origin_choice": 2, "cell": {"a": 9.915}, "sites": [["Y", "16c", 0, 0, 0], ["Ge", "16d", 0.5, 0.5, 0.5], ["O", "8a", 0.125, 0.125, 0.125], ["O", "48f", 0.4236, 0.125, 0.125]], "relaxed_in": "r²SCAN", "starting_structure": "a calculated one from the Materials Project"}, "values": {"host_band_gap_eV": 5.19, "stable_charges": [0, -1], "further_charges_may_be_stable": true, "transition_levels": [{"charges": "0/-1", "above_valence_band_eV": 1.19, "below_conduction_band_eV": 4.0, "kind": "hole localised at the defect"}], "formation_energy_with_fermi_level_at_valence_band_top_eV": {"+1": 2.03, "0": 1.53, "-1": 2.72}, "formation_energy_with_fermi_level_in_mid_gap_eV": 0.12, "growth_for_these_energies": {"favours_the_defect": "most", "chemical_potentials_from_elements_at_0_K_eV": {"Mg": -5.12, "Y": -8.51}, "in_equilibrium_with": ["O₂ gas at 1000 K and 1 bar", "solid MgGeO₃ from the Materials Project"]}, "unpaired_electrons": {"0": 1, "-1": 0}, "capture_of_a_carrier": {"charge_before": 0, "captures": "electron", "zero_phonon_line_eV": 4.0, "relaxation_energy_eV": 1.16, "mean_phonon_energy_meV": 59, "huang_rhys_factor": 19.8, "classical_barrier_to_nonradiative_capture_eV": 1.74, "emission_peak_if_radiative_eV": 2.84, "emission_width_at_300_K_eV": 0.68}}, "ground_state": {"method": "r²SCAN", "program": "our DFT code", "energy_above_hull_meV_per_atom": 0, "magnetic_order": "none"}, "notes_on_the_results": {"notes": ["Aligned by the mean electrostatic potential, HSE06's valence-band top lies 0.81 eV below r²SCAN's, and its conduction-band bottom 0.31 eV above r²SCAN's, whose gap is 4.07 eV with the supercell's settings. Unless it is said below, a deep level stays put while those edges move, so its depth changes by that edge's shift.", "At the level (0/−1) the hole is localised on a single O (one with 2 Ge and 1 Y neighbours). Its energy is taken from the orbital that it empties, in the distorted cell with that orbital filled, since r²SCAN would spread it out, and moves with the valence-band top from r²SCAN to HSE06. It isn't known whether the defect can turn positive, since no starting structure put a second hole into the first one's distortion.", "At a charge of −1, it has 5 O at 1.97 to 2.36 Å, where Y had 8 O at 2.15 to 2.46 Å (of which 3 O are now 2.67 to 2.91 Å away), and lies 0.4 Å off the site. At a charge of 0 the defect has the localised hole. 73% of its orbital is on one O. The O's 2 bonds to Ge, of 1.88 Å, lengthen by 0.07 Å, and its bond to Y, of 2.32 Å, lengthens by 0.19 Å.", "At a charge of +1 it or the atoms near it can rearrange, but the best such structure that was found misses being stable by 0.50 eV where it comes nearest: it has 6 O at 1.94 to 2.23 Å, where Y had 8 O at 2.15 to 2.46 Å (of which 2 O are now 2.95 Å away), and lies 0.5 Å off the site, and one O atom has moved 1.4 Å towards the defect's site, and two O have formed a bond of 1.51 Å.", "At a charge of 0 the defect can capture an electron from the conduction-band bottom, which frees 4.00 eV. The atoms then move, by 2.2 amu^½ Å in mass-weighted distance, and give 1.16 eV to phonons, so the emission peaks at 2.84 eV. Of that relaxation, 0.36 eV is the correction for the cell's size, mostly for the ions' polarisation beyond it. The motion and its forces are only those within the cell. By the forces that set off that motion, the phonons' mean energy is 59 meV, and so the Huang–Rhys factor is 20. That makes the band 0.61 eV wide at half its height in the cold, and 0.68 eV at 300 K. The two states' parabolas cross 1.7 eV up, which is the classical barrier to capture without light. Any error in HSE06's gap passes into these energies. Stiff modes rule the phonons' mean energy, so the Huang–Rhys factor is a lower bound. In our tests in GaN, this method's emission peaks were 0.15 to 0.9 eV too low.", "By this method a hole also traps itself in the perfect crystal, by 0.53 eV, so no more than the rest of its depth binds it to the defect.", "O₂ is taken as no richer than at 1000 K and 1 bar, and all else is at 0 K. With the Fermi level less than 2.47 eV below the conduction-band bottom its energy is below zero, so it would form until it had pushed the Fermi level back.", "Only the nearest neighbours are listed, so longer bonds may be left out. HSE06 often makes so wide a gap too narrow, by a few tenths of an eV or, in the widest, by over 2 eV, so levels may lie further from one edge or both than is given, and one just inside the true gap may be missed. The edges' error also passes into the formation energies of charged states, and of those with a shallow or localised carrier."]}, "run_times": {"this_property": ["Our DFT code, r²SCAN single point (22 atoms, 4×4×4 k-mesh): 6 s on 4 vCPUs (Intel Xeon 6975P-C).", "Our DFT code, HSE06 single point with band energies, 2 runs (22 atoms, 3×3×3 k-mesh, bands at 1 k-point): 18 to 24 s each on 16 vCPUs (AMD EPYC).", "Our DFT code, r²SCAN single point with band energies (22 atoms, 4×4×4 k-mesh, bands at 4 k-points): 7 s on 4 vCPUs (Intel Xeon 6975P-C).", "Our DFT code, r²SCAN DFPT Γ-point phonons, permittivity and Born charges with their ground state (22 atoms, 4×4×4 k-mesh, further k-points of its own for the field's response): 7.3 min on 4 vCPUs (AMD EPYC 7R43).", "pydefect, finite-size charge corrections, 16 runs: 2 to 3 s each on 4 vCPUs, summing to 37 s.", "Its runs, timed or not, include those on the perfect crystal, and any on an element, but not those behind its hull of competing phases."]}}